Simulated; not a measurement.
{"material": "amorphous Sb₂₀Si₁₃Te₃₅Se₃₂", "nominal_atomic_percent": {"Sb": 20.0, "Se": 32.0, "Si": 13.0, "Te": 35.0}, "how_its_cells_were_made": "A learned potential (a NEP) cooled 6 melts of about 100 atoms (starting temperature 1200 K) at 0.7 K/ps, under 0.3 GPa, and another, PET-MAD, annealed them. VASP, in r²SCAN+rVV10 without spin, then relaxed each glass's atoms and volume at 0 K. The melts were cooled under a load, which was chosen to bring six trial glasses near their measured densities. So fast a quench leaves more disorder than a real glass has, and the composition may really crystallise or unmix.", "cell": "Number 6 of 6. One cell's values scatter about the glass's.", "atoms_in_the_cell": {"Sb": 20, "Se": 32, "Si": 13, "Te": 35}, "structure": {"method": "A learned potential's quench, last relaxed in r²SCAN+rVV10 by our DFT code.", "cubic_cell_side_angstrom": 14.878, "positions_angstrom": {"Sb": [[8.1, 13.07, 1.19], [3.85, 2.88, 12.69], [10.69, 0.36, 2.59], [6.41, 5.72, 4.17], [9.53, 10.28, 6.12], [0.96, 5.71, 9.47], [7.85, 9.13, 2.61], [14.34, 11.26, 4.16], [12.52, 7.5, 8.1], [3.39, 11.39, 4.84], [5.64, 2.52, 6.29], [9.84, 7.03, 14.51], [1.87, 11.04, 0.96], [10.85, 6.4, 4.7], [12.27, 4.4, 1.56], [12.4, 12.93, 13.93], [2.0, 7.61, 3.74], [12.28, 10.98, 10.55], [1.26, 12.14, 11.85], [10.06, 1.94, 7.59]], "Se": [[7.28, 2.09, 1.14], [3.59, 12.04, 8.51], [3.65, 11.18, 12.92], [14.36, 3.58, 9.28], [2.95, 8.49, 10.44], [9.46, 9.33, 8.64], [5.79, 4.45, 13.42], [10.17, 12.62, 12.37], [6.84, 8.57, 11.29], [9.26, 3.43, 13.25], [14.7, 9.71, 2.1], [10.1, 9.01, 12.73], [8.01, 8.38, 5.15], [4.97, 5.68, 9.78], [4.66, 7.7, 13.82], [8.85, 14.61, 8.49], [7.07, 2.76, 10.18], [8.38, 11.96, 3.49], [5.73, 9.08, 8.01], [6.36, 0.7, 13.0], [2.8, 14.37, 11.46], [1.23, 8.35, 13.79], [14.61, 3.14, 1.24], [8.9, 5.78, 10.35], [7.1, 11.98, 10.2], [1.26, 10.19, 5.78], [5.43, 0.08, 8.93], [5.48, 13.6, 1.4], [11.21, 1.67, 0.24], [7.55, 10.93, 14.58], [6.75, 12.3, 6.45], [11.0, 11.57, 0.79]], "Si": [[5.8, 12.75, 8.51], [3.17, 9.02, 12.69], [5.13, 7.96, 9.92], [7.07, 4.88, 9.31], [5.6, 0.69, 0.33], [13.45, 1.38, 0.42], [9.7, 10.94, 13.85], [7.18, 2.71, 13.81], [3.28, 14.2, 9.25], [7.37, 9.84, 9.43], [9.05, 3.57, 10.98], [8.33, 14.03, 6.4], [2.69, 6.65, 14.4]], "Te": [[3.95, 6.85, 5.79], [2.92, 4.48, 6.94], [13.52, 1.26, 12.74], [0.66, 4.25, 5.27], [10.65, 13.44, 5.24], [12.29, 0.3, 6.77], [0.16, 6.88, 6.93], [7.49, 0.89, 4.82], [13.42, 6.16, 3.46], [13.36, 14.29, 2.09], [12.17, 9.3, 5.35], [11.28, 2.54, 4.32], [6.74, 6.55, 1.54], [0.78, 1.91, 10.8], [11.02, 2.23, 10.24], [13.65, 7.1, 10.73], [13.61, 13.48, 10.17], [1.39, 1.73, 3.92], [9.37, 4.34, 3.18], [2.51, 5.61, 1.78], [14.85, 12.36, 7.89], [14.49, 9.79, 9.15], [1.83, 12.98, 3.07], [3.2, 0.5, 5.6], [13.56, 10.46, 12.99], [7.67, 4.67, 6.9], [3.32, 1.77, 0.36], [4.15, 9.34, 3.01], [12.42, 5.99, 14.06], [11.6, 4.88, 7.03], [1.67, 0.86, 8.0], [1.82, 4.84, 12.87], [4.93, 3.42, 3.74], [10.55, 8.38, 1.99], [0.91, 13.34, 14.39]]}}, "density": {"method": "The volume that VASP's r²SCAN+rVV10 gave after the learned potential's quench.", "known_error": "It was about 4% under the measured density in 32 chalcogenide glasses and films.", "g_per_cm3": 4.94}, "thermal_conductivity": {"method": "Calculated by the harmonic theory of Allen and Feldman, in r²SCAN+rVV10 without spin, by our plane-wave PAW DFT code. That relaxed the cell's atoms again at its volume, to 0.003 eV/Å, and found its force constants by perturbation theory, at 300 eV and Γ. They were interpolated to 4×4×4 wavevectors, with the long-ranged forces of the Born charges. A mode's diffusivity sums its couplings to the others by the heat flux, and we gave that sum's delta function a Gaussian's standard deviation of 0.34 meV, which is four spacings of the lower half of the modes. The modes have Bose–Einstein statistics, and the structure is frozen at every temperature. Anharmonicity, the long free paths of sound waves, any electrons' heat and a film's interfaces are left out.", "known_error": "It usually reads low, and it failed its check on changes. For about 35 chalcogenide glasses and films at room temperature, it gave a median of about 0.75 of the measured value, and 0.6 to 1.15 for eight in ten. Most bulk selenides read about 0.7, as did Ge₂Sb₂Te₅, the best-measured film, while one laboratory's films and two Te-rich glasses mostly read high. It followed the changes among bulk Ge–Ga–Se glasses, but among like tellurides it did worse than assuming none. Other temperatures are unchecked, and many such glasses soften or crystallise below 600 K.", "cautions": ["Some of these results are doubtful; see the notes after them."], "at_300_k_w_per_m_k": 0.14, "along_x_y_and_z_at_300_k_w_per_m_k": [0.122, 0.158, 0.14], "by_temperature_w_per_m_k": {"100 K": 0.13, "150 K": 0.136, "200 K": 0.138, "250 K": 0.139, "300 K": 0.14, "400 K": 0.141, "500 K": 0.141, "600 K": 0.141}, "notes_on_the_results": {"cautions": ["In this cell, some interpolated modes away from Γ are imaginary, and are left out."]}}, "dielectric_response": {"method": "Perturbation theory in r²SCAN+rVV10 by our DFT code, on one shifted k-point, with the ions' part from the harmonic modes at Γ. One soft mode can dominate that part in a cell.", "known_error": "These weren't checked against measurements, and defect levels in a quenched cell's gap can inflate them. In 99 chalcogenide cells the electronic constant was a median 6% above that of a method in VASP, and the static one 9%. In this cell, the program warned that the k-points may be too few for this response.", "electronic_dielectric_constant": 12.0, "static_dielectric_constant": 29.0, "mean_born_charges_e": {"Sb": 3.09, "Se": -1.72, "Si": 2.5, "Te": -1.12}}, "run_times": ["r²SCAN+rVV10 relaxation, perturbation theory with a field and Allen–Feldman sums in our DFT code (100 atoms): 1,271 s on 16 vCPUs (AMD EPYC)."]}